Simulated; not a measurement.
{"formula": "RhTi3Se6", "space_group": "R-3", "property": "relaxed structure and formation energy", "method": {"name": "r²SCAN", "program": "dft", "known_error": "On compounds other than oxides and halides in our tests, it missed measured formation enthalpies by 0.06 eV per atom and volumes by 1.6% on average. Its competing phases and elements may have used any of our builds. Put on one zero, their energies agreed within 0.13 meV per atom in nine of ten, but about one magnetic run in fifty ended in another state."}, "notes": ["A learned potential took the relaxation's first steps, and DFT finished it. No distortion of lower symmetry was looked for, except any that an order of spins or orbitals brings, so the crystal may be unstable against one.", "The hull is built from a list of measured and predicted phases of these elements, in the same method. Most of those were relaxed by a learned potential and then loosely by DFT, which in a few left the potential's cell as it was.", "In our tests the cohesive energies of 22 transition metals missed by 0.4 eV per atom on average, and a compound carries its elements' errors in proportion.", "The states at the Fermi level are averaged over about 0.1 eV.", "A label such as Ti1 counts that element's sites, in the structure's order.", "The formation energy is relative to fcc Rh, ω-Ti (lower in r²SCAN than its usual form) and trigonal Se.", "Our list of phases has no other structure of this formula, so none was compared."], "values": {"formation_energy_eV_per_atom": -1.168, "energy_above_hull_meV_per_atom": 11, "cohesive_energy_eV_per_atom": 4.63, "band_gap_eV": 0.0, "states_at_fermi_level_per_eV_per_atom": 0.58, "unenhanced_sommerfeld_coefficient_mJ_per_K2_per_mol_of_atoms": 1.36, "density_g_per_cm3": 6.03, "volume_Å3_per_atom": 19.85, "magnetic_order": "none", "dimensions_of_bonding": 3, "is_polar": false, "nearest_neighbours_Å": {"Rh–Se": 2.54, "Ti–Se": 2.56}, "neighbours": {"Rh": "6 Se at 2.54 Å and 2 Ti at 3.01 Å [RhSe₆ octahedron]", "Ti1": "6 Se at 2.56 Å [TiSe₆ octahedron]", "Ti2": "6 Se (3 at 2.56 and 3 at 2.59 Å) and 1 Rh at 3.01 Å [TiSe₆ octahedron]", "Se": "1 Rh at 2.54 Å and 3 Ti (2 at 2.56 and 1 at 2.59 Å)"}, "shortest_distances_of_other_pairs_Å": {"Ti–Ti": 3.57}, "lowest_mixture_of_other_formulas": [{"formula": "TiSe2", "space_group": "P-3m1", "share_of_atoms": 0.833, "formation_energy_eV_per_atom": -1.297, "structure_is_from": "the Materials Project"}, {"formula": "TiRh3", "space_group": "Pm-3m", "share_of_atoms": 0.089, "formation_energy_eV_per_atom": -0.671, "structure_is_from": "the Materials Project"}, {"formula": "Rh3Se4", "space_group": "C2/m", "share_of_atoms": 0.078, "formation_energy_eV_per_atom": -0.495, "structure_is_by_analogy": true}], "energy_above_that_mixture_meV_per_atom": 11}, "structure": {"cell": {"a": 6.182, "c": 17.993}, "sites": [["Rh", "3a", 0, 0, 0], ["Ti", "3b", 0, 0, 0.5], ["Ti", "6c", 0, 0, 0.1674], ["Se", "18f", 0.0012, 0.3363, 0.0816]], "relaxed_in": "r²SCAN", "before_relaxation": {"source": "a calculated one from the Alexandria database", "space_group": "R-3", "cell": {"a": 6.166, "c": 18.167}, "sites": [["Rh", "3a", 0, 0, 0], ["Ti", "3b", 0, 0, 0.5], ["Ti", "6c", 0, 0, 0.1663], ["Se", "18f", 0.0002, 0.3389, 0.081]]}}, "notes_on_the_results": {"notes": ["Through its 6 Se, Rh shares faces with 2 Ti, and corners with 12 Ti. Through its 6 Se, Ti1 shares edges with 6 Ti, and corners with 6 Rh. Through its 6 Se, Ti2 shares a face with 1 Rh, edges with 6 Ti, and corners with 3 Rh.", "The relaxed crystal is itself among the listed phases, one from Alexandria.", "No lower state came from starting with parallel or opposed spins."]}, "run_times": {"relaxation_and_ground_state": ["The learned potential PET-MAD, first guess at the structure, which DFT may not use (10 atoms): 13 s on 4 vCPUs (AMD EPYC).", "r²SCAN single point, 5 runs (10 atoms): from 15 s (320 k-points, light settings) to 24 s (4×4×4 k-mesh, spin-polarised) on 4 vCPUs (AMD EPYC), summing to 89 s.", "r²SCAN single point, 7 runs: from 7 s (10 atoms, 245 k-points, spin-polarised, light settings) to 69 s (20 atoms, 200 k-points, spin-polarised, light settings) on 16 vCPUs (AMD EPYC), summing to 3.1 min.", "r²SCAN relaxation (10 atoms, 6×6×6 k-mesh, 6 steps): 11 s on 16 vCPUs (AMD EPYC).", "r²SCAN single point with band energies (10 atoms, 245 k-points, bands at 246 k-points): 18 s on 16 vCPUs (AMD EPYC).", "Together these used 65 vCPU-minutes."]}}